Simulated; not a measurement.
{"material": "amorphous Si₀.₉B₀.₁O₁.₁₉N₀.₅₁ on 4H-SiC", "family": "amorphous insulators on GaN and silicon carbide", "design": {"channel": "4H-SiC", "host": "Si", "guest": "B", "share": 0.1, "nitrogen": 0.3}, "what": "one periodic stack of amorphous Si₀.₉B₀.₁O₁.₁₉N₀.₅₁ and 4H-SiC(0001), with two interfaces", "formula": "B4C120H24N24O56Si157", "method": "Quenched from the melt with the learned potential PET-MAD, and partly relaxed in r²SCAN with the channel's inner planes held. The barriers use this stack's line-up, HSE06 edges for the channel, and dielectric-dependent PBE0 edges for the vibrating glass. The channel is two mirrored halves, whose backs are capped with hydrogen and face each other across a gap.", "check_against_measurements": {"summary": "Barriers for holes were compared with 18 photoemission values from three groups, mostly of simple oxides on GaN. A change of insulator within one group's values was 0.63 eV off, against 1.03 eV for predicting no change, but among the metal oxides alone it was hardly better than predicting no change. Barriers for electrons failed the same check (1.6 eV off, no better than no change), and oxynitrides, the interface's own dipole and the other properties are unchecked.", "properties": {"barrier for holes": {"bar": "missed, with an error in a change of 0.63 eV, where 0.5 was allowed and predicting no change gives 1.03", "least_change_taken_as_resolved": "0.65 eV"}}, "failed": {"barrier for electrons": "an error in a change of 1.63 eV, against a bar of 0.50 and 1.60 for predicting no change"}}, "known_limit": "Against 12 measured cases on GaN and SiC, ten of this method's conduction edges were within about 0.8 eV, as often high as low. MgO's was about 3 eV too low, and that of an oxide of Al and Ti 1.5 eV too high. So a change in the barrier for electrons between insulators was no better than predicting none.", "caveats": ["By our own rule, a cell is partly crystallised if its cations' strongest Bragg peak is over half a perfect crystal's. Glassy ones have 0.15 to 0.4 of it, and some lie between.", "The hybrid's gaps of these glasses can miss those of real films by about 2 eV either way. Silica's is 9.9 eV against a measured 8.9 (Afanas'ev and Stesmans, 2000), and MgO's barriers on GaN are 2.3 eV for holes and 0.1 for electrons, against a measured 1.2 and 2.8 (Supardan and colleagues, 2019)."], "against_photoemission": "This very pair wasn't compared. In the check's SiO₂ on 4H-SiC, the insulator's conduction edge over the channel's valence edge is 0.13 eV above one group's measured value, and the barrier for holes is 0.88 eV above one group's measured value. Nitrogen moves the valence edge, and this design may miss by another amount.", "quench_ps": 13.8, "partly_crystallised": false, "strongest_bragg_peak_of_the_cations": 0.198, "barriers_ev": {"electrons": 2.865, "holes": 1.211}, "r2scan_gap_at_one_k_point_ev": 0.188, "largest_force_left_ev_angstrom": 0.073, "structure_from_learned_potential": {"lattice_angstrom": [[9.228, 5.328, 0.0], [-9.228, 5.328, 0.0], [0.0, 0.0, 46.213]], "sites_fractional": [["Si", 0.997, 0.5056, 0.5923], ["Si", 0.1659, 0.8328, 0.5919], ["Si", 0.9999, 0.9996, 0.5947], ["Si", 0.1625, 0.3271, 0.5924], ["Si", 0.3322, 0.6664, 0.5921], ["Si", 0.3289, 0.1679, 0.5908], ["Si", 0.4956, 0.503, 0.5898], ["Si", 0.664, 0.838, 0.5927], ["Si", 0.5009, 0.0101, 0.5933], ["Si", 0.6614, 0.3414, 0.5902], ["Si", 0.8255, 0.6697, 0.5935], ["Si", 0.8306, 0.1802, 0.5944], ["C", 0.1647, 0.6661, 0.5792], ["C", 0.3315, 0.0008, 0.5795], ["C", 0.1609, 0.163, 0.578], ["C", 0.3271, 0.4981, 0.579], ["C", 0.4973, 0.8384, 0.5801], ["C", 0.4939, 0.3347, 0.5772], ["C", 0.6638, 0.6714, 0.5782], ["C", 0.834, 0.0079, 0.5818], ["C", 0.6645, 0.173, 0.5787], ["C", 0.8332, 0.5062, 0.5793], ["C", 0.9963, 0.8325, 0.5804], ["C", 0.0, 0.3394, 0.5808], ["Si", 0.1658, 0.6658, 0.5381], ["Si", 0.3332, 0.0, 0.5383], ["Si", 0.1651, 0.1655, 0.5379], ["Si", 0.332, 0.4993, 0.5381], ["Si", 0.4997, 0.8345, 0.5387], ["Si", 0.4987, 0.3331, 0.5373], ["Si", 0.6668, 0.668, 0.5379], ["Si", 0.834, 0.0019, 0.5394], ["Si", 0.6662, 0.1672, 0.5382], ["Si", 0.8341, 0.5015, 0.5381], ["Si", 0.9989, 0.8334, 0.5388], ["Si", 0.9999, 0.3344, 0.5387], ["C", 0.1667, 0.5, 0.525], ["C", 0.3333, 0.8333, 0.525], ["C", 0.1667, 1.0, 0.525], ["C", 0.3333, 0.3333, 0.525], ["C", 0.5, 0.6667, 0.525], ["C", 0.5, 0.1667, 0.525], ["C", 0.6667, 0.5, 0.525], ["C", 0.8333, 0.8333, 0.525], ["C", 0.6667, 1.0, 0.525], ["C", 0.8333, 0.3333, 0.525], ["C", 0.0, 0.6667, 0.525], ["C", 0.0, 0.1667, 0.525], ["Si", 0.1667, 0.5, 0.484], ["Si", 0.3333, 0.8333, 0.484], ["Si", 0.1667, 1.0, 0.484], ["Si", 0.3333, 0.3333, 0.484], ["Si", 0.5, 0.6667, 0.484], ["Si", 0.5, 0.1667, 0.484], ["Si", 0.6667, 0.5, 0.484], ["Si", 0.8333, 0.8333, 0.484], ["Si", 0.6667, 1.0, 0.484], ["Si", 0.8333, 0.3333, 0.484], ["Si", 0.0, 0.6667, 0.484], ["Si", 0.0, 0.1667, 0.484], ["C", 0.1667, 0.6667, 0.4704], ["C", 0.3333, 0.0, 0.4704], ["C", 0.1667, 0.1667, 0.4704], ["C", 0.3333, 0.5, 0.4704], ["C", 0.5, 0.8333, 0.4704], ["C", 0.5, 0.3333, 0.4704], ["C", 0.6667, 0.6667, 0.4704], ["C", 0.8333, 0.0, 0.4704], ["C", 0.6667, 0.1667, 0.4704], ["C", 0.8333, 0.5, 0.4704], ["C", 0.0, 0.8333, 0.4704], ["C", 0.0, 0.3333, 0.4704], ["Si", 0.1667, 0.6667, 0.4295], ["Si", 0.3333, 0.0, 0.4295], ["Si", 0.1667, 0.1667, 0.4295], ["Si", 0.3333, 0.5, 0.4295], ["Si", 0.5, 0.8333, 0.4295], ["Si", 0.5, 0.3333, 0.4295], ["Si", 0.6667, 0.6667, 0.4295], ["Si", 0.8333, 0.0, 0.4295], ["Si", 0.6667, 0.1667, 0.4295], ["Si", 0.8333, 0.5, 0.4295], ["Si", 0.0, 0.8333, 0.4295], ["Si", 0.0, 0.3333, 0.4295], ["C", 1.0, 0.5, 0.416], ["C", 0.1667, 0.8333, 0.416], ["C", 0.0, 0.0, 0.416], ["C", 0.1667, 0.3333, 0.416], ["C", 0.3333, 0.6667, 0.416], ["C", 0.3333, 0.1667, 0.416], ["C", 0.5, 0.5, 0.416], ["C", 0.6667, 0.8333, 0.416], ["C", 0.5, 1.0, 0.416], ["C", 0.6667, 0.3333, 0.416], ["C", 0.8333, 0.6667, 0.416], ["C", 0.8333, 0.1667, 0.416], ["Si", 1.0, 0.5, 0.3751], ["Si", 0.1667, 0.8333, 0.3751], ["Si", 0.0, 0.0, 0.3751], ["Si", 0.1667, 0.3333, 0.3751], ["Si", 0.3333, 0.6667, 0.3751], ["Si", 0.3333, 0.1667, 0.3751], ["Si", 0.5, 0.5, 0.3751], ["Si", 0.6667, 0.8333, 0.3751], ["Si", 0.5, 1.0, 0.3751], ["Si", 0.6667, 0.3333, 0.3751], ["Si", 0.8333, 0.6667, 0.3751], ["Si", 0.8333, 0.1667, 0.3751], ["C", 0.1667, 0.6667, 0.3614], ["C", 0.3333, 0.0, 0.3614], ["C", 0.1667, 0.1667, 0.3614], ["C", 0.3333, 0.5, 0.3614], ["C", 0.5, 0.8333, 0.3614], ["C", 0.5, 0.3333, 0.3614], ["C", 0.6667, 0.6667, 0.3614], ["C", 0.8333, 0.0, 0.3614], ["C", 0.6667, 0.1667, 0.3614], ["C", 0.8333, 0.5, 0.3614], ["C", 0.0, 0.8333, 0.3614], ["C", 0.0, 0.3333, 0.3614], ["H", 0.1667, 0.6667, 0.3383], ["H", 0.3333, 0.0, 0.3383], ["H", 0.1667, 0.1667, 0.3383], ["H", 0.3333, 0.5, 0.3383], ["H", 0.5, 0.8333, 0.3383], ["H", 0.5, 0.3333, 0.3383], ["H", 0.6667, 0.6667, 0.3383], ["H", 0.8333, 0.0, 0.3383], ["H", 0.6667, 0.1667, 0.3383], ["H", 0.8333, 0.5, 0.3383], ["H", 0.0, 0.8333, 0.3383], ["H", 0.0, 0.3333, 0.3383], ["Si", 0.0021, 0.5021, 0.0007], ["Si", 0.1632, 0.8344, 0.0001], ["Si", 0.9978, 0.9984, 0.0008], ["Si", 0.1763, 0.3401, 0.9959], ["Si", 0.3337, 0.6732, 0.9995], ["Si", 0.3309, 0.1633, 0.9994], ["Si", 0.4977, 0.4966, 0.0008], ["Si", 0.6595, 0.8225, 0.9983], ["Si", 0.495, 0.9958, 0.9989], ["Si", 0.6712, 0.3391, 0.9983], ["Si", 0.8314, 0.6625, 0.0018], ["Si", 0.8323, 0.1642, 0.9987], ["C", 0.1655, 0.6684, 0.0136], ["C", 0.3319, 0.9996, 0.014], ["C", 0.1671, 0.1705, 0.0125], ["C", 0.3333, 0.5041, 0.0125], ["C", 0.4997, 0.8346, 0.0138], ["C", 0.5003, 0.3296, 0.0127], ["C", 0.6646, 0.6611, 0.0145], ["C", 0.8296, 0.9977, 0.0119], ["C", 0.6659, 0.1668, 0.0109], ["C", 0.835, 0.4981, 0.0149], ["C", 0.9975, 0.8323, 0.0141], ["C", 0.0031, 0.3317, 0.0112], ["Si", 0.1664, 0.6674, 0.0545], ["Si", 0.3332, 1.0, 0.0545], ["Si", 0.1671, 0.1683, 0.0539], ["Si", 0.3329, 0.5008, 0.054], ["Si", 0.4998, 0.8334, 0.0542], ["Si", 0.5005, 0.3323, 0.0541], ["Si", 0.6659, 0.6657, 0.0547], ["Si", 0.8323, 0.9998, 0.0539], ["Si", 0.6664, 0.1667, 0.0536], ["Si", 0.8334, 0.4994, 0.055], ["Si", 0.9999, 0.8331, 0.0548], ["Si", 0.0011, 0.3325, 0.0537], ["C", 0.1667, 0.5, 0.068], ["C", 0.3333, 0.8333, 0.068], ["C", 0.1667, 1.0, 0.068], ["C", 0.3333, 0.3333, 0.068], ["C", 0.5, 0.6667, 0.068], ["C", 0.5, 0.1667, 0.068], ["C", 0.6667, 0.5, 0.068], ["C", 0.8333, 0.8333, 0.068], ["C", 0.6667, 1.0, 0.068], ["C", 0.8333, 0.3333, 0.068], ["C", 0.0, 0.6667, 0.068], ["C", 0.0, 0.1667, 0.068], ["Si", 0.1667, 0.5, 0.109], ["Si", 0.3333, 0.8333, 0.109], ["Si", 0.1667, 1.0, 0.109], ["Si", 0.3333, 0.3333, 0.109], ["Si", 0.5, 0.6667, 0.109], ["Si", 0.5, 0.1667, 0.109], ["Si", 0.6667, 0.5, 0.109], ["Si", 0.8333, 0.8333, 0.109], ["Si", 0.6667, 1.0, 0.109], ["Si", 0.8333, 0.3333, 0.109], ["Si", 0.0, 0.6667, 0.109], ["Si", 0.0, 0.1667, 0.109], ["C", 0.1667, 0.6667, 0.1226], ["C", 0.3333, 0.0, 0.1226], ["C", 0.1667, 0.1667, 0.1226], ["C", 0.3333, 0.5, 0.1226], ["C", 0.5, 0.8333, 0.1226], ["C", 0.5, 0.3333, 0.1226], ["C", 0.6667, 0.6667, 0.1226], ["C", 0.8333, 0.0, 0.1226], ["C", 0.6667, 0.1667, 0.1226], ["C", 0.8333, 0.5, 0.1226], ["C", 0.0, 0.8333, 0.1226], ["C", 0.0, 0.3333, 0.1226], ["Si", 0.1667, 0.6667, 0.1635], ["Si", 0.3333, 0.0, 0.1635], ["Si", 0.1667, 0.1667, 0.1635], ["Si", 0.3333, 0.5, 0.1635], ["Si", 0.5, 0.8333, 0.1635], ["Si", 0.5, 0.3333, 0.1635], ["Si", 0.6667, 0.6667, 0.1635], ["Si", 0.8333, 0.0, 0.1635], ["Si", 0.6667, 0.1667, 0.1635], ["Si", 0.8333, 0.5, 0.1635], ["Si", 0.0, 0.8333, 0.1635], ["Si", 0.0, 0.3333, 0.1635], ["C", 1.0, 0.5, 0.177], ["C", 0.1667, 0.8333, 0.177], ["C", 0.0, 0.0, 0.177], ["C", 0.1667, 0.3333, 0.177], ["C", 0.3333, 0.6667, 0.177], ["C", 0.3333, 0.1667, 0.177], ["C", 0.5, 0.5, 0.177], ["C", 0.6667, 0.8333, 0.177], ["C", 0.5, 1.0, 0.177], ["C", 0.6667, 0.3333, 0.177], ["C", 0.8333, 0.6667, 0.177], ["C", 0.8333, 0.1667, 0.177], ["Si", 1.0, 0.5, 0.2179], ["Si", 0.1667, 0.8333, 0.2179], ["Si", 0.0, 0.0, 0.2179], ["Si", 0.1667, 0.3333, 0.2179], ["Si", 0.3333, 0.6667, 0.2179], ["Si", 0.3333, 0.1667, 0.2179], ["Si", 0.5, 0.5, 0.2179], ["Si", 0.6667, 0.8333, 0.2179], ["Si", 0.5, 1.0, 0.2179], ["Si", 0.6667, 0.3333, 0.2179], ["Si", 0.8333, 0.6667, 0.2179], ["Si", 0.8333, 0.1667, 0.2179], ["C", 0.1667, 0.6667, 0.2316], ["C", 0.3333, 0.0, 0.2316], ["C", 0.1667, 0.1667, 0.2316], ["C", 0.3333, 0.5, 0.2316], ["C", 0.5, 0.8333, 0.2316], ["C", 0.5, 0.3333, 0.2316], ["C", 0.6667, 0.6667, 0.2316], ["C", 0.8333, 0.0, 0.2316], ["C", 0.6667, 0.1667, 0.2316], ["C", 0.8333, 0.5, 0.2316], ["C", 0.0, 0.8333, 0.2316], ["C", 0.0, 0.3333, 0.2316], ["H", 0.1667, 0.6667, 0.2547], ["H", 0.3333, 0.0, 0.2547], ["H", 0.1667, 0.1667, 0.2547], ["H", 0.3333, 0.5, 0.2547], ["H", 0.5, 0.8333, 0.2547], ["H", 0.5, 0.3333, 0.2547], ["H", 0.6667, 0.6667, 0.2547], ["H", 0.8333, 0.0, 0.2547], ["H", 0.6667, 0.1667, 0.2547], ["H", 0.8333, 0.5, 0.2547], ["H", 0.0, 0.8333, 0.2547], ["H", 0.0, 0.3333, 0.2547], ["Si", 0.3134, 0.9037, 0.8865], ["Si", 0.9396, 0.9592, 0.9041], ["N", 0.207, 0.1285, 0.86], ["N", 0.804, 0.8547, 0.6759], ["Si", 0.3198, 0.8335, 0.9503], ["Si", 0.8843, 0.3599, 0.6556], ["O", 0.9389, 0.8864, 0.7278], ["N", 0.5519, 0.4278, 0.6742], ["O", 0.3064, 0.8169, 0.9157], ["Si", 0.1767, 0.1634, 0.643], ["N", 0.7329, 0.3872, 0.8132], ["Si", 0.8537, 0.3605, 0.9504], ["O", 0.9434, 0.1148, 0.9091], ["N", 0.1244, 0.0218, 0.9153], ["N", 0.6828, 0.5556, 0.9255], ["O", 0.1363, 0.0526, 0.7552], ["O", 0.9044, 0.8973, 0.7778], ["O", 0.3148, 0.6902, 0.9644], ["Si", 0.9104, 0.8231, 0.6527], ["O", 0.8753, 0.3247, 0.9174], ["B", 0.8229, 0.4824, 0.7946], ["O", 0.8729, 0.4247, 0.7673], ["O", 0.3792, 0.077, 0.8956], ["O", 0.3091, 0.4842, 0.67], ["O", 0.9857, 0.3539, 0.6801], ["N", 0.6543, 0.4426, 0.7304], ["O", 0.895, 0.6228, 0.856], ["O", 0.6744, 0.0187, 0.6689], ["O", 0.9498, 0.5692, 0.7248], ["Si", 0.8556, 0.9483, 0.7086], ["O", 0.1482, 0.2872, 0.6271], ["O", 0.7534, 0.725, 0.8247], ["O", 0.9878, 0.5232, 0.6358], ["N", 0.3994, 0.0687, 0.7576], ["Si", 0.62, 0.2431, 0.8306], ["N", 0.0417, 0.8433, 0.8204], ["N", 0.706, 0.3724, 0.9603], ["O", 0.5332, 0.5548, 0.7702], ["N", 0.7104, 0.2949, 0.6712], ["Si", 0.598, 0.0577, 0.8799], ["O", 0.4525, 0.9238, 0.8671], ["O", 0.6096, 0.9967, 0.7666], ["Si", 0.6555, 0.0345, 0.7329], ["O", 0.1633, 0.6295, 0.7623], ["N", 0.6392, 0.7942, 0.9638], ["Si", 0.2757, 0.1534, 0.8965], ["O", 0.7899, 0.8349, 0.9173], ["O", 0.0079, 0.7619, 0.6694], ["O", 0.3029, 0.1422, 0.9637], ["O", 0.3607, 0.3816, 0.8214], ["Si", 0.0271, 0.5016, 0.7471], ["Si", 0.6566, 0.1363, 0.6506], ["B", 0.9942, 0.9448, 0.7548], ["O", 0.4645, 0.1909, 0.7086], ["O", 0.5184, 0.0451, 0.6287], ["B", 0.732, 0.5199, 0.9503], ["O", 0.2088, 0.3626, 0.9591], ["O", 0.681, 0.1875, 0.8575], ["O", 0.3145, 0.1676, 0.6258], ["O", 0.3963, 0.4268, 0.7179], ["Si", 0.3334, 0.2242, 0.8342], ["N", 0.1126, 0.6129, 0.821], ["O", 0.4772, 0.4614, 0.9662], ["Si", 0.1548, 0.9988, 0.9509], ["O", 0.6329, 0.5853, 0.8713], ["N", 0.8166, 0.2245, 0.6298], ["Si", 0.9355, 0.2578, 0.7114], ["O", 0.3595, 0.8317, 0.7925], ["N", 0.4733, 0.5966, 0.919], ["N", 0.8447, 0.62, 0.7802], ["O", 0.9648, 0.1223, 0.7044], ["O", 0.7025, 0.9161, 0.722], ["N", 0.7992, 0.6668, 0.6313], ["Si", 0.2904, 0.1288, 0.7714], ["Si", 0.6335, 0.4999, 0.6418], ["O", 0.0112, 0.9914, 0.9656], ["Si", 0.6573, 0.8625, 0.6624], ["Si", 0.2329, 0.6619, 0.7955], ["Si", 0.8185, 0.5321, 0.7481], ["O", 0.0605, 0.3848, 0.7323], ["O", 0.5325, 0.1004, 0.81], ["Si", 0.7953, 0.7007, 0.8583], ["O", 0.4674, 0.9742, 0.9636], ["N", 0.7722, 0.2027, 0.7236], ["Si", 0.0599, 0.7066, 0.8404], ["O", 0.3659, 0.3104, 0.7662], ["O", 0.1719, 0.8089, 0.6266], ["Si", 0.3377, 0.6413, 0.6618], ["N", 0.3751, 0.333, 0.9083], ["O", 0.4963, 0.9919, 0.7177], ["N", 0.1673, 0.842, 0.8654], ["N", 0.6621, 0.0384, 0.9094], ["Si", 0.6128, 0.3345, 0.6971], ["O", 0.6607, 0.8413, 0.6277], ["O", 0.6559, 0.3791, 0.624], ["Si", 0.8836, 0.7723, 0.8012], ["Si", 0.364, 0.4358, 0.9397], ["Si", 0.3753, 0.3902, 0.6836], ["Si", 0.0868, 0.941, 0.853], ["Si", 0.0974, 0.6972, 0.6531], ["O", 0.8342, 0.1909, 0.9607], ["Si", 0.4744, 0.9939, 0.783], ["O", 0.4897, 0.261, 0.8456], ["O", 0.8244, 0.6423, 0.9668], ["O", 0.2791, 0.1199, 0.8057], ["Si", 0.6502, 0.7099, 0.9356], ["Si", 0.3943, 0.4719, 0.7924], ["O", 0.3298, 0.6566, 0.6269], ["B", 0.4492, 0.0811, 0.7279], ["O", 0.5043, 0.5112, 0.625], ["O", 0.2103, 0.6754, 0.6724], ["N", 0.0225, 0.9915, 0.6331], ["O", 0.2465, 0.2245, 0.6746], ["Si", 0.5437, 0.5019, 0.9011], ["N", 0.1737, 0.8523, 0.9621], ["O", 0.4973, 0.7486, 0.6736], ["N", 0.9213, 0.885, 0.8699], ["Si", 0.8236, 0.1503, 0.9214], ["O", 0.3134, 0.5606, 0.7922], ["O", 0.9973, 0.4915, 0.9648], ["Si", 0.4997, 0.4364, 0.7443]]}, "structure_after_r2scan": {"lattice_angstrom": [[9.228, 5.328, 0.0], [-9.228, 5.328, 0.0], [0.0, 0.0, 46.213]], "sites_fractional": [["Si", 0.9987, 0.5038, 0.5929], ["Si", 0.1685, 0.8314, 0.5926], ["Si", 0.0022, 0.9978, 0.5953], ["Si", 0.1643, 0.3256, 0.5931], ["Si", 0.3338, 0.6645, 0.5929], ["Si", 0.3314, 0.1672, 0.5913], ["Si", 0.4974, 0.5015, 0.5907], ["Si", 0.6654, 0.836, 0.5932], ["Si", 0.5028, 0.0084, 0.5938], ["Si", 0.6631, 0.3394, 0.5907], ["Si", 0.8267, 0.6672, 0.594], ["Si", 0.8327, 0.1775, 0.5946], ["C", 0.1665, 0.6649, 0.5796], ["C", 0.3333, 0.9999, 0.5799], ["C", 0.1629, 0.1622, 0.5783], ["C", 0.3289, 0.4968, 0.5794], ["C", 0.4986, 0.8367, 0.5805], ["C", 0.4959, 0.3337, 0.5776], ["C", 0.6651, 0.6699, 0.5785], ["C", 0.8354, 0.0056, 0.582], ["C", 0.6661, 0.1714, 0.5789], ["C", 0.8347, 0.5042, 0.5795], ["C", 0.9984, 0.831, 0.5808], ["C", 0.0021, 0.3381, 0.5809], ["Si", 0.1661, 0.6655, 0.5384], ["Si", 0.3335, 0.9998, 0.5386], ["Si", 0.1654, 0.1653, 0.5382], ["Si", 0.3322, 0.4989, 0.5384], ["Si", 0.4997, 0.8341, 0.539], ["Si", 0.4988, 0.3329, 0.5376], ["Si", 0.6668, 0.6676, 0.5382], ["Si", 0.8343, 0.0015, 0.5396], ["Si", 0.6663, 0.1669, 0.5384], ["Si", 0.8343, 0.5012, 0.5383], ["Si", 0.9992, 0.8329, 0.5391], ["Si", 0.0004, 0.3344, 0.5389], ["C", 0.1667, 0.5, 0.525], ["C", 0.3333, 0.8333, 0.525], ["C", 0.1667, 1.0, 0.525], ["C", 0.3333, 0.3333, 0.525], ["C", 0.5, 0.6667, 0.525], ["C", 0.5, 0.1667, 0.525], ["C", 0.6667, 0.5, 0.525], ["C", 0.8333, 0.8333, 0.525], ["C", 0.6667, 1.0, 0.525], ["C", 0.8333, 0.3333, 0.525], ["C", 0.0, 0.6667, 0.525], ["C", 0.0, 0.1667, 0.525], ["Si", 0.1667, 0.5, 0.484], ["Si", 0.3333, 0.8333, 0.484], ["Si", 0.1667, 1.0, 0.484], ["Si", 0.3333, 0.3333, 0.484], ["Si", 0.5, 0.6667, 0.484], ["Si", 0.5, 0.1667, 0.484], ["Si", 0.6667, 0.5, 0.484], ["Si", 0.8333, 0.8333, 0.484], ["Si", 0.6667, 1.0, 0.484], ["Si", 0.8333, 0.3333, 0.484], ["Si", 0.0, 0.6667, 0.484], ["Si", 0.0, 0.1667, 0.484], ["C", 0.1667, 0.6667, 0.4704], ["C", 0.3333, 0.0, 0.4704], ["C", 0.1667, 0.1667, 0.4704], ["C", 0.3333, 0.5, 0.4704], ["C", 0.5, 0.8333, 0.4704], ["C", 0.5, 0.3333, 0.4704], ["C", 0.6667, 0.6667, 0.4704], ["C", 0.8333, 0.0, 0.4704], ["C", 0.6667, 0.1667, 0.4704], ["C", 0.8333, 0.5, 0.4704], ["C", 0.0, 0.8333, 0.4704], ["C", 0.0, 0.3333, 0.4704], ["Si", 0.1667, 0.6667, 0.4295], ["Si", 0.3333, 0.0, 0.4295], ["Si", 0.1667, 0.1667, 0.4295], ["Si", 0.3333, 0.5, 0.4295], ["Si", 0.5, 0.8333, 0.4295], ["Si", 0.5, 0.3333, 0.4295], ["Si", 0.6667, 0.6667, 0.4295], ["Si", 0.8333, 0.0, 0.4295], ["Si", 0.6667, 0.1667, 0.4295], ["Si", 0.8333, 0.5, 0.4295], ["Si", 0.0, 0.8333, 0.4295], ["Si", 0.0, 0.3333, 0.4295], ["C", 1.0, 0.5, 0.416], ["C", 0.1667, 0.8333, 0.416], ["C", 0.0, 0.0, 0.416], ["C", 0.1667, 0.3333, 0.416], ["C", 0.3333, 0.6667, 0.416], ["C", 0.3333, 0.1667, 0.416], ["C", 0.5, 0.5, 0.416], ["C", 0.6667, 0.8333, 0.416], ["C", 0.5, 1.0, 0.416], ["C", 0.6667, 0.3333, 0.416], ["C", 0.8333, 0.6667, 0.416], ["C", 0.8333, 0.1667, 0.416], ["Si", 1.0, 0.5, 0.3751], ["Si", 0.1667, 0.8333, 0.3751], ["Si", 0.0, 0.0, 0.3751], ["Si", 0.1667, 0.3333, 0.3751], ["Si", 0.3333, 0.6667, 0.3751], ["Si", 0.3333, 0.1667, 0.3751], ["Si", 0.5, 0.5, 0.3751], ["Si", 0.6667, 0.8333, 0.3751], ["Si", 0.5, 1.0, 0.3751], ["Si", 0.6667, 0.3333, 0.3751], ["Si", 0.8333, 0.6667, 0.3751], ["Si", 0.8333, 0.1667, 0.3751], ["C", 0.1667, 0.6667, 0.3614], ["C", 0.3333, 0.0, 0.3614], ["C", 0.1667, 0.1667, 0.3614], ["C", 0.3333, 0.5, 0.3614], ["C", 0.5, 0.8333, 0.3614], ["C", 0.5, 0.3333, 0.3614], ["C", 0.6667, 0.6667, 0.3614], ["C", 0.8333, 0.0, 0.3614], ["C", 0.6667, 0.1667, 0.3614], ["C", 0.8333, 0.5, 0.3614], ["C", 0.0, 0.8333, 0.3614], ["C", 0.0, 0.3333, 0.3614], ["H", 0.1667, 0.6667, 0.3383], ["H", 0.3333, 0.0, 0.3383], ["H", 0.1667, 0.1667, 0.3383], ["H", 0.3333, 0.5, 0.3383], ["H", 0.5, 0.8333, 0.3383], ["H", 0.5, 0.3333, 0.3383], ["H", 0.6667, 0.6667, 0.3383], ["H", 0.8333, 0.0, 0.3383], ["H", 0.6667, 0.1667, 0.3383], ["H", 0.8333, 0.5, 0.3383], ["H", 0.0, 0.8333, 0.3383], ["H", 0.0, 0.3333, 0.3383], ["Si", 0.0032, 0.5011, 0.0011], ["Si", 0.1652, 0.8337, 0.0005], ["Si", 0.9999, 0.9978, 0.0011], ["Si", 0.1782, 0.3397, 0.9962], ["Si", 0.3352, 0.6719, 0.0001], ["Si", 0.3322, 0.1627, 0.9999], ["Si", 0.4995, 0.4966, 0.001], ["Si", 0.661, 0.8216, 0.9986], ["Si", 0.4965, 0.995, 0.9995], ["Si", 0.6728, 0.3386, 0.9988], ["Si", 0.8332, 0.6623, 0.0024], ["Si", 0.8342, 0.164, 0.999], ["C", 0.1665, 0.6673, 0.0139], ["C", 0.3336, 0.9993, 0.0144], ["C", 0.1684, 0.17, 0.0128], ["C", 0.335, 0.5035, 0.0128], ["C", 0.5015, 0.834, 0.0141], ["C", 0.5016, 0.3292, 0.013], ["C", 0.6663, 0.6609, 0.0148], ["C", 0.8316, 0.9975, 0.0119], ["C", 0.6674, 0.1662, 0.0111], ["C", 0.8366, 0.4979, 0.0153], ["C", 0.9991, 0.8319, 0.0144], ["C", 0.0046, 0.3313, 0.0115], ["Si", 0.1664, 0.6671, 0.0546], ["Si", 0.3335, 0.9999, 0.0545], ["Si", 0.1671, 0.1683, 0.0539], ["Si", 0.3332, 0.5007, 0.054], ["Si", 0.5001, 0.8333, 0.0543], ["Si", 0.5007, 0.3321, 0.0541], ["Si", 0.666, 0.6654, 0.0547], ["Si", 0.8326, 0.9997, 0.0537], ["Si", 0.6664, 0.1665, 0.0536], ["Si", 0.8336, 0.4994, 0.055], ["Si", 0.0, 0.8329, 0.0548], ["Si", 0.0015, 0.3324, 0.0536], ["C", 0.1667, 0.5, 0.068], ["C", 0.3333, 0.8333, 0.068], ["C", 0.1667, 1.0, 0.068], ["C", 0.3333, 0.3333, 0.068], ["C", 0.5, 0.6667, 0.068], ["C", 0.5, 0.1667, 0.068], ["C", 0.6667, 0.5, 0.068], ["C", 0.8333, 0.8333, 0.068], ["C", 0.6667, 1.0, 0.068], ["C", 0.8333, 0.3333, 0.068], ["C", 0.0, 0.6667, 0.068], ["C", 0.0, 0.1667, 0.068], ["Si", 0.1667, 0.5, 0.109], ["Si", 0.3333, 0.8333, 0.109], ["Si", 0.1667, 1.0, 0.109], ["Si", 0.3333, 0.3333, 0.109], ["Si", 0.5, 0.6667, 0.109], ["Si", 0.5, 0.1667, 0.109], ["Si", 0.6667, 0.5, 0.109], ["Si", 0.8333, 0.8333, 0.109], ["Si", 0.6667, 1.0, 0.109], ["Si", 0.8333, 0.3333, 0.109], ["Si", 0.0, 0.6667, 0.109], ["Si", 0.0, 0.1667, 0.109], ["C", 0.1667, 0.6667, 0.1226], ["C", 0.3333, 0.0, 0.1226], ["C", 0.1667, 0.1667, 0.1226], ["C", 0.3333, 0.5, 0.1226], ["C", 0.5, 0.8333, 0.1226], ["C", 0.5, 0.3333, 0.1226], ["C", 0.6667, 0.6667, 0.1226], ["C", 0.8333, 0.0, 0.1226], ["C", 0.6667, 0.1667, 0.1226], ["C", 0.8333, 0.5, 0.1226], ["C", 0.0, 0.8333, 0.1226], ["C", 0.0, 0.3333, 0.1226], ["Si", 0.1667, 0.6667, 0.1635], ["Si", 0.3333, 0.0, 0.1635], ["Si", 0.1667, 0.1667, 0.1635], ["Si", 0.3333, 0.5, 0.1635], ["Si", 0.5, 0.8333, 0.1635], ["Si", 0.5, 0.3333, 0.1635], ["Si", 0.6667, 0.6667, 0.1635], ["Si", 0.8333, 0.0, 0.1635], ["Si", 0.6667, 0.1667, 0.1635], ["Si", 0.8333, 0.5, 0.1635], ["Si", 0.0, 0.8333, 0.1635], ["Si", 0.0, 0.3333, 0.1635], ["C", 1.0, 0.5, 0.177], ["C", 0.1667, 0.8333, 0.177], ["C", 0.0, 0.0, 0.177], ["C", 0.1667, 0.3333, 0.177], ["C", 0.3333, 0.6667, 0.177], ["C", 0.3333, 0.1667, 0.177], ["C", 0.5, 0.5, 0.177], ["C", 0.6667, 0.8333, 0.177], ["C", 0.5, 1.0, 0.177], ["C", 0.6667, 0.3333, 0.177], ["C", 0.8333, 0.6667, 0.177], ["C", 0.8333, 0.1667, 0.177], ["Si", 1.0, 0.5, 0.2179], ["Si", 0.1667, 0.8333, 0.2179], ["Si", 0.0, 0.0, 0.2179], ["Si", 0.1667, 0.3333, 0.2179], ["Si", 0.3333, 0.6667, 0.2179], ["Si", 0.3333, 0.1667, 0.2179], ["Si", 0.5, 0.5, 0.2179], ["Si", 0.6667, 0.8333, 0.2179], ["Si", 0.5, 1.0, 0.2179], ["Si", 0.6667, 0.3333, 0.2179], ["Si", 0.8333, 0.6667, 0.2179], ["Si", 0.8333, 0.1667, 0.2179], ["C", 0.1667, 0.6667, 0.2316], ["C", 0.3333, 0.0, 0.2316], ["C", 0.1667, 0.1667, 0.2316], ["C", 0.3333, 0.5, 0.2316], ["C", 0.5, 0.8333, 0.2316], ["C", 0.5, 0.3333, 0.2316], ["C", 0.6667, 0.6667, 0.2316], ["C", 0.8333, 0.0, 0.2316], ["C", 0.6667, 0.1667, 0.2316], ["C", 0.8333, 0.5, 0.2316], ["C", 0.0, 0.8333, 0.2316], ["C", 0.0, 0.3333, 0.2316], ["H", 0.1667, 0.6667, 0.2547], ["H", 0.3333, 0.0, 0.2547], ["H", 0.1667, 0.1667, 0.2547], ["H", 0.3333, 0.5, 0.2547], ["H", 0.5, 0.8333, 0.2547], ["H", 0.5, 0.3333, 0.2547], ["H", 0.6667, 0.6667, 0.2547], ["H", 0.8333, 0.0, 0.2547], ["H", 0.6667, 0.1667, 0.2547], ["H", 0.8333, 0.5, 0.2547], ["H", 0.0, 0.8333, 0.2547], ["H", 0.0, 0.3333, 0.2547], ["Si", 0.3233, 0.9032, 0.8871], ["Si", 0.9466, 0.958, 0.9042], ["N", 0.2187, 0.1256, 0.8601], ["N", 0.8093, 0.8501, 0.6762], ["Si", 0.3228, 0.8318, 0.9507], ["Si", 0.8893, 0.3547, 0.6557], ["O", 0.9558, 0.8889, 0.727], ["N", 0.5579, 0.4229, 0.6749], ["O", 0.3128, 0.8146, 0.9162], ["Si", 0.1808, 0.1617, 0.6435], ["N", 0.7515, 0.3796, 0.8152], ["Si", 0.856, 0.3591, 0.9504], ["O", 0.9501, 0.1141, 0.9095], ["N", 0.1299, 0.0215, 0.9157], ["N", 0.6874, 0.5551, 0.9264], ["O", 0.148, 0.0471, 0.7569], ["O", 0.913, 0.8847, 0.777], ["O", 0.3162, 0.6888, 0.9652], ["Si", 0.9147, 0.8183, 0.6528], ["O", 0.8792, 0.3227, 0.9176], ["B", 0.832, 0.4712, 0.7952], ["O", 0.885, 0.4155, 0.7676], ["O", 0.3846, 0.0735, 0.8973], ["O", 0.3149, 0.4818, 0.6719], ["O", 0.9942, 0.3551, 0.68], ["N", 0.6648, 0.4354, 0.731], ["O", 0.9074, 0.6191, 0.8569], ["O", 0.6789, 0.0143, 0.6695], ["O", 0.9639, 0.5651, 0.7257], ["Si", 0.8682, 0.9475, 0.7084], ["O", 0.1508, 0.2854, 0.6279], ["O", 0.7641, 0.7183, 0.8247], ["O", 0.9939, 0.5204, 0.6358], ["N", 0.4128, 0.0616, 0.7583], ["Si", 0.6355, 0.2323, 0.8313], ["N", 0.0501, 0.8365, 0.821], ["N", 0.7102, 0.3721, 0.961], ["O", 0.545, 0.5489, 0.7705], ["N", 0.7174, 0.2902, 0.6715], ["Si", 0.6128, 0.0469, 0.8802], ["O", 0.4621, 0.9194, 0.8682], ["O", 0.6273, 0.9965, 0.767], ["Si", 0.6692, 0.0326, 0.7331], ["O", 0.1743, 0.6186, 0.7638], ["N", 0.6384, 0.7872, 0.9644], ["Si", 0.283, 0.1509, 0.8968], ["O", 0.8005, 0.836, 0.9188], ["O", 0.0112, 0.7559, 0.6698], ["O", 0.3042, 0.1405, 0.9644], ["O", 0.385, 0.3767, 0.8223], ["Si", 0.0397, 0.4948, 0.7476], ["Si", 0.6621, 0.1316, 0.6509], ["B", 0.0069, 0.9395, 0.7547], ["O", 0.4736, 0.1838, 0.7094], ["O", 0.5223, 0.041, 0.6293], ["B", 0.7387, 0.5206, 0.9508], ["O", 0.2133, 0.3636, 0.9595], ["O", 0.6986, 0.1756, 0.8578], ["O", 0.3191, 0.1679, 0.6264], ["O", 0.4042, 0.4189, 0.7188], ["Si", 0.3503, 0.2163, 0.8349], ["N", 0.1318, 0.6117, 0.8232], ["O", 0.4784, 0.4586, 0.9667], ["Si", 0.1584, 0.997, 0.9511], ["O", 0.6447, 0.5821, 0.872], ["N", 0.8213, 0.2195, 0.6302], ["Si", 0.9465, 0.2559, 0.711], ["O", 0.3773, 0.8228, 0.7928], ["N", 0.4795, 0.5939, 0.9194], ["N", 0.853, 0.6081, 0.781], ["O", 0.9757, 0.1211, 0.7034], ["O", 0.7175, 0.9147, 0.7229], ["N", 0.8018, 0.6625, 0.6319], ["Si", 0.304, 0.1215, 0.7721], ["Si", 0.6369, 0.4957, 0.6423], ["O", 0.0154, 0.9897, 0.9661], ["Si", 0.6626, 0.8587, 0.6629], ["Si", 0.247, 0.6548, 0.7967], ["Si", 0.83, 0.5225, 0.7487], ["O", 0.0731, 0.3793, 0.7322], ["O", 0.5453, 0.0905, 0.8107], ["Si", 0.8063, 0.6957, 0.8583], ["O", 0.4691, 0.9718, 0.9644], ["N", 0.7844, 0.2008, 0.7237], ["Si", 0.0728, 0.7036, 0.8412], ["O", 0.3801, 0.3033, 0.7669], ["O", 0.178, 0.8088, 0.6274], ["Si", 0.3426, 0.6373, 0.6625], ["N", 0.3817, 0.3303, 0.9092], ["O", 0.5088, 0.9859, 0.7184], ["N", 0.1768, 0.8405, 0.8662], ["N", 0.6661, 0.0329, 0.9115], ["Si", 0.6199, 0.3285, 0.6977], ["O", 0.6639, 0.8377, 0.6282], ["O", 0.6583, 0.3746, 0.6247], ["Si", 0.8938, 0.7636, 0.8011], ["Si", 0.3681, 0.4343, 0.9397], ["Si", 0.3816, 0.3858, 0.6845], ["Si", 0.0959, 0.9377, 0.8533], ["Si", 0.1037, 0.6947, 0.6535], ["O", 0.8372, 0.1903, 0.9611], ["Si", 0.4885, 0.9863, 0.7834], ["O", 0.504, 0.2472, 0.8469], ["O", 0.8289, 0.6422, 0.9675], ["O", 0.295, 0.1126, 0.8064], ["Si", 0.6552, 0.7104, 0.9356], ["Si", 0.409, 0.4656, 0.7934], ["O", 0.3321, 0.6509, 0.6277], ["B", 0.4601, 0.0737, 0.7285], ["O", 0.5067, 0.5067, 0.626], ["O", 0.2158, 0.6729, 0.6731], ["N", 0.0275, 0.989, 0.6338], ["O", 0.2516, 0.2211, 0.6752], ["Si", 0.5502, 0.4996, 0.9015], ["N", 0.1773, 0.8512, 0.9626], ["O", 0.5026, 0.7451, 0.6744], ["N", 0.9296, 0.8805, 0.8704], ["Si", 0.8301, 0.1495, 0.9216], ["O", 0.3243, 0.5499, 0.7948], ["O", 0.999, 0.4883, 0.9653], ["Si", 0.5104, 0.43, 0.7448]]}, "definitions": "The barrier for holes is the channel's valence edge less the insulator's, and that for electrons is the insulator's conduction edge less the channel's. By our own rule, the glass's valence edge passes over one filled level for every 20 anions, which in oxides usually puts it 0.2 to 0.7 eV under the highest, and with nitrogen can put it further. Its conduction edge passes over up to as many empty levels that are spread over fewer than ten atoms.", "run_times": ["r²SCAN and HSE06 on the channel's crystal (8 atoms): 8 s on 16 vCPUs (Intel Xeon).", "melt, quench and vibrations of the glass with PET-MAD, 6 runs (121 atoms): 959 to 3,407 s each on 4 vCPUs (AMD EPYC, Intel Xeon).", "r²SCAN relaxation of the glass in the DFT code, 6 runs (121 atoms): 164 to 285 s each on 16 vCPUs (AMD EPYC, Intel Xeon).", "levels of the glass in the DFT code, once with HSE06 and twice with dielectric-dependent PBE0, 6 runs (121 atoms): 162 to 346 s each on 16 vCPUs (AMD EPYC, Intel Xeon).", "melt and quench of the insulator on the channel with PET-MAD, 10 runs (289 atoms): 600 to 1,843 s each on 16 vCPUs (Intel Xeon).", "r²SCAN relaxation of the stack in the DFT code, 10 runs (385 atoms): 162 to 666 s each on 16 vCPUs (AMD EPYC, Intel Xeon)."]}